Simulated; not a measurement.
{"formula": "PbBiBS4", "space_group": "P2_1", "property": "spin–orbit splittings at the band edges", "method": {"name": "r²SCAN with spin–orbit coupling", "program": "dft", "known_error": "In our tests on 11 semiconductors with no atom heavier than tellurium, r²SCAN's split-off energies were typically 5% under the measured ones (in Carrier and Wei, arXiv:cond-mat/0403409), while its gaps are usually too narrow, and its spin splittings have had only one test against measurement (Sakano et al., arXiv:1205.3005)."}, "notes": ["The bands, and so the gap, were made self-consistent with spin–orbit coupling, with no atom moved.", "Coordinates of k are in the reciprocal axes of the conventional cell.", "The remaining notes are on the crystal's structure and ground state.", "Without spin–orbit coupling, the gap in r²SCAN+rVV10 of a compound of Pb, Bi or Po can be far wider than the real one, as it is in PbTe and Bi₂Te₃.", "With spin–orbit coupling a gap in r²SCAN+rVV10 is usually too narrow, so it needn't be nearer the real one than the gap without."], "structure": {"cell": {"a": 5.963, "b": 6.268, "c": 9.165, "beta": 107.67}, "sites": [["Pb", "2a", 0.2451, 0, 0.445], ["Bi", "2a", 0.1808, 0.949, 0.8537], ["B", "2a", 0.3424, 0.4386, 0.8051], ["S", "2a", 0.0671, 0.4287, 0.8498], ["S", "2a", 0.1089, 0.431, 0.419], ["S", "2a", 0.4909, 0.1939, 0.7836], ["S", "2a", 0.4923, 0.684, 0.7935]], "relaxed_in": "r²SCAN+rVV10", "starting_structure": "a calculated one from the Materials Project"}, "values": {"r²SCAN_gap_without_the_coupling_eV": 2.2, "r²SCAN_gap_with_the_coupling_eV": 1.77, "valence_top_at": "near k = (0.5, 0, −0.13)", "conduction_bottom_at": "near k = (0.45, 0.29, 0.03)", "valence_spin_splitting_meV": 6, "valence_spin_splitting_coefficient_α_eV_Å": 0.14, "conduction_spin_splitting_meV": 100}, "ground_state": {"method": "r²SCAN+rVV10", "program": "dft", "energy_above_hull_meV_per_atom": 8, "magnetic_order": "none"}, "notes_on_the_results": {"notes": ["Without the coupling, the valence edge at the zone-boundary point k = (0.5, 0, 0) has three levels within 177 meV. With it, the second pair of levels there lies 126 meV lower than the first, and the third 179 meV lower. The closest fit to one threefold level has a split-off energy of 33 meV. That doesn't count as a value, since unrelated levels can fit so small an energy by chance.", "Without the coupling, the conduction edge isn't a threefold level that lies clear of the other bands, so it gets no split-off energy.", "Spins at the valence edge: the band's two branches lie 6.4 meV apart. The edge lies 0.090 Å⁻¹ from the zone-boundary point k = (0.5, 0, 0), where time reversal makes them meet, and 2.8 meV higher than the band there. Near that point they part by 2αk, with a linear coefficient α of 0.14 eV Å along [0 1 0], 0.06 roughly along [1 0 0], and next to nothing at right angles to both. The edge was found in a direction in which α is under 0.05 eV Å. The spins point towards the point or away from it, in a radial pattern, one way where k lies along [0 1 0] and the other way where it lies across that. Their component along any one axis makes up at most 79% of their squared length, with each direction of k weighted by its splitting squared. Rashba's pattern makes up 12% of the spins' squared length, with the same weights.", "Spins at the conduction edge: the band's two branches lie 100 meV apart. The edge is a valley away from the k-points at which time reversal makes them meet, so it has no linear coefficient. Of such points the band comes nearest to the edge at the zone-boundary point k = (0.5, 0, 0), 114 meV higher, near which its branches part by 2αk, with α of 0.74 eV Å roughly along [3 0 −1], 0.20 along [0 1 0], and 0.12 at right angles to both."]}, "run_times": {"this_property": ["r²SCAN single point, 2 runs (14 atoms): 24 s (30 k-points) and 27 s (120 k-points) on 4 vCPUs (Intel Xeon).", "r²SCAN single point with band energies, 3 runs (14 atoms, 30 k-points): from 10 s (bands at 47 k-points) to 21 s (bands at 101 k-points) on 16 vCPUs (Intel Xeon), summing to 43 s.", "r²SCAN+SOC single point with band energies (14 atoms, 30 k-points, with a search for the band edges over many further k-points): 85 s on 16 vCPUs (Intel Xeon).", "Together these used 38 vCPU-minutes."]}}